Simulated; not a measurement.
{"formula": "NiSbS", "space_group": "Pmn2_1", "property": "relaxed structure and formation energy", "method": {"name": "r²SCAN", "program": "dft", "known_error": "On magnetic metals in our tests, it missed measured formation enthalpies by 0.08 eV per atom and volumes by 2% on average. Its competing phases and elements may have used any of our builds. Put on one zero, their energies agreed within 0.13 meV per atom in nine of ten, but about one magnetic run in fifty ended in another state."}, "notes": ["A learned potential took the relaxation's first steps, and DFT finished it. No distortion of lower symmetry was looked for, except any that an order of spins or orbitals brings, so the crystal may be unstable against one.", "The values with spin–orbit coupling rest on a further run, with no atom moved and the spins started along c. All the others leave it out.", "The hull is built from a list of measured and predicted phases of these elements, in the same method. Most of those were relaxed by a learned potential and then loosely by DFT, which in a few left the potential's cell as it was.", "In our tests the cohesive energies of 22 transition metals missed by 0.4 eV per atom on average, and a compound carries its elements' errors in proportion.", "The states at the Fermi level are averaged over about 0.1 eV."], "caution": "Some of these results are doubtful; see the notes after them.", "structure": {"cell": {"a": 3.7, "b": 4.934, "c": 5.945}, "sites": [["Ni", "2a", 0, 0.2185, 0], ["Sb", "2a", 0, 0.4591, 0.3774], ["S", "2a", 0, 0.0453, 0.6334]], "relaxed_in": "r²SCAN", "before_relaxation": {"source": "a calculated one from the Alexandria database", "space_group": "Pmn2_1", "cell": {"a": 3.743, "b": 4.939, "c": 5.923}, "sites": [["Ni", "2a", 0, 0.2143, 0], ["Sb", "2a", 0, 0.4629, 0.3768], ["S", "2a", 0, 0.0413, 0.6357]]}}, "values": {"formation_energy_eV_per_atom": -0.343, "energy_above_hull_meV_per_atom": 7, "cohesive_energy_eV_per_atom": 3.73, "band_gap_eV": 0.0, "states_at_fermi_level_per_eV_per_atom": 0.44, "unenhanced_sommerfeld_coefficient_mJ_per_K2_per_mol_of_atoms": 1.03, "density_g_per_cm3": 6.5, "volume_Å3_per_atom": 18.09, "magnetic_order": "ferromagnetic", "kind_of_order_is_decided_in_this_method": true, "net_moment_μB_per_formula_unit": 0.48, "formation_energy_with_spin_orbit_eV_per_atom": -0.34, "band_gap_with_spin_orbit_eV": 0.0, "states_at_fermi_level_with_spin_orbit_per_eV_per_atom": 0.46, "dimensions_of_bonding": 3, "is_polar": true, "nearest_neighbours_Å": {"Ni–S": 2.34, "Ni–Sb": 2.54}, "neighbours": {"Ni": "3 S (1 at 2.34 and 2 at 2.40 Å) and 3 Sb (1 at 2.54 and 2 at 2.55 Å)", "Sb": "3 Ni (1 at 2.54 and 2 at 2.55 Å) and 1 S at 2.55 Å [1 more S at 3.27 Å]", "S": "3 Ni (1 at 2.34 and 2 at 2.40 Å) and 1 Sb at 2.55 Å [SNi₃Sb tetrahedron, angles 101 to 120°]"}, "shortest_distances_of_other_pairs_Å": {"Sb–Sb": 3.52, "Ni–Ni": 3.7}, "lowest_mixture_of_other_formulas": [{"formula": "NiS", "space_group": "P6_3/mmc", "share_of_atoms": 0.417, "formation_energy_eV_per_atom": -0.486}, {"formula": "NiSb2", "space_group": "Pnnm", "share_of_atoms": 0.375, "formation_energy_eV_per_atom": -0.193, "structure_is_from": "the Materials Project"}, {"formula": "Sb2S3", "space_group": "Pnma", "share_of_atoms": 0.208, "formation_energy_eV_per_atom": -0.304, "structure_is_from": "the Materials Project"}], "energy_above_that_mixture_meV_per_atom": -5}, "measured": ["Measured on NiSbS (P213): band gap 0 eV (metallic, no gap).", "Measured on NiSbS (ullmannite, P213): density 6.65 g/cm³ (specific gravity of mineral).", "Measured on NiSbS (ullmannite, P213): density 6.65 g/cm³.", "Measured on NiSbS (P213): volume 16.95 Å³/atom (diffraction)."], "notes_on_the_results": {"notes": ["Through its 3 S, Ni shares corners with 6 Ni (Ni–S–Ni 101 to 120°). That count leaves out Sb.", "The formation energy is relative to ferromagnetic fcc Ni, rhombohedral Sb and orthorhombic S₈.", "The crystal lies 7 meV per atom above another structure of this formula, a measured one (COD 9012259) in space group P2_13. That structure has a formation energy of −0.350 eV per atom and 17.4 Å³ per atom, and is listed with 12 atoms in its primitive cell. On its own mesh of k-points, that structure's gap is zero in r²SCAN.", "The relaxed crystal is itself among the listed phases, one built by analogy with a form of CoSbS.", "DFT often gives a metal weak moments that the real one lacks, so this one's may not be real."]}, "run_times": {"relaxation_and_ground_state": ["The learned potential PET-OMat, first guess at the structure, which DFT may not use (6 atoms): 7 s on 4 vCPUs (AMD EPYC).", "r²SCAN single point, 13 runs (6 atoms): from 11 s (400 k-points, light settings) to 48 s (864 k-points, spin-polarised) on 4 vCPUs (AMD EPYC), summing to 5.5 min.", "r²SCAN single point, 10 runs (spin-polarised): from 8 s (12 atoms, 200 k-points, light settings) to 83 s (24 atoms, 126 k-points, light settings) on 16 vCPUs (AMD EPYC), summing to 3.3 min.", "r²SCAN relaxation (6 atoms, 360 k-points, 6 steps): 21 s on 4 vCPUs (AMD EPYC).", "r²SCAN relaxation, 4 runs (5 steps): from 12 s (6 atoms, 840 k-points) to 34 s (12 atoms, 432 k-points, spin-polarised) on 16 vCPUs (AMD EPYC), summing to 83 s.", "r²SCAN single point with band energies (6 atoms, 864 k-points, bands at 345 k-points, spin-polarised): 23 s on 16 vCPUs (AMD EPYC).", "r²SCAN single point with density of states (6 atoms, 192 k-points, 1,536-point k-mesh for the density of states, spin-polarised): 18 s on 16 vCPUs (AMD EPYC).", "r²SCAN+SOC single point with density of states (6 atoms, 192 k-points, 1,536-point k-mesh for the density of states): 36 s on 16 vCPUs (AMD EPYC).", "Together these used 2.0 vCPU-hours."]}}